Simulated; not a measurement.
{"formula": "La3MgZn", "space_group": "Cmcm", "property": "magnetic ground state among collinear orders", "method": {"name": "r²SCAN", "program": "dft", "known_error": "On metals with no moment on V to Ni or in an f shell in our tests, it told rightly whether a magnet has a net moment or is an antiferromagnet in 4 of 7, gave moments to 7 of 18 that have no magnetic order, and made weak magnets' moments several times too large. Its competing phases and elements may have used any of our builds. Put on one zero, their energies agreed within 0.13 meV per atom in nine of ten, but about one magnetic run in fifty ended in another state."}, "notes": ["The moments are spins alone, and a site's is that within a sphere whose radius is about 0.4 of its atom's shortest bond.", "A label such as La1 counts that element's sites, in the structure's order."], "caution": "Some of these results are doubtful; see the notes after them.", "values": {"magnetic_order": "antiferromagnetic", "kind_of_order_is_decided_in_this_method": false, "net_moment_μB_per_formula_unit": 0.0, "site_moments_μB": {"La1": [0.18, -0.18], "La3": [0.18, -0.18], "Mg": [0.05, -0.05]}, "list_of_orders": [{"order": "the ground state's order (spins opposed in none of the La1–La1 pairs at 5.51 Å, none of the La3–La3 pairs at 5.51 Å and all of the La1–La3 pairs at 7.54 Å)", "energy_meV_per_magnetic_atom": -1.8}, {"order": "parallel spins", "energy_meV_per_magnetic_atom": 0}, {"order": "spins opposed in half of the La3–La3 pairs at 5.51 Å (0.2 μB on only half of the La)", "energy_meV_per_magnetic_atom": 12.3}]}, "structure": {"cell": {"a": 5.527, "b": 20.125, "c": 5.525}, "sites": [["La", "4c", 0, 0.0644, 0.25], ["La", "4c", 0, 0.2498, 0.25], ["La", "4c", 0, 0.4343, 0.25], ["Mg", "4c", 0, 0.8442, 0.25], ["Zn", "4c", 0, 0.6569, 0.25]], "relaxed_in": "r²SCAN", "starting_structure": "a calculated one from the Alexandria database"}, "ground_state": {"method": "r²SCAN", "program": "dft", "energy_above_hull_meV_per_atom": 44}, "notes_on_the_results": {"notes": ["By their coarse meshes of k-points, the list's energies can be several meV off.", "The magnetic order is undecided, since the lowest states are too close to rank with confidence. One of them has a net moment of 0.8 μB per formula unit, and the values are for another. Spins are parallel out to 6.72 Å, and opposed in all of the La1–La3 pairs at 7.45 Å and in none of the La1–La1 pairs at 7.81 Å. The spins form (010) layers 2.6 to 7.4 Å apart, two up and two down. DFT often gives a metal weak moments that the real one lacks, so this one's may not be real.", "This is the lowest state found from 21 collinear starts. The list's distances and energies, per magnetic atom, are from rougher runs with fewer k-points, on the structure relaxed from parallel spins. With the two compared states relaxed and with the full k-points, this state lies 1.4 meV per magnetic atom below parallel spins. The list leaves out further states, from +14.0 up. The atoms that count as magnetic here are 2/3 of the La."]}}